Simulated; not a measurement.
{"formula": "BaCr6S8", "space_group": "R-3", "property": "band gap and magnetic moments under pressure", "method": {"name": "r²SCAN, from cells of slightly less and more volume with the shape and atoms relaxed, at 0 K", "program": "dft", "known_error": "In our tests of r²SCAN on nine mostly stiff crystals without moments, the gap's dE/d ln V was on average 1.0 eV from the measured one and its dE/dP 7 meV per GPa, though a soft crystal's error per GPa can be many times that, and those tests say nothing of a magnet's slopes."}, "notes": ["The remaining notes are on the crystal's structure and ground state.", "r²SCAN can choose the wrong magnetic order, or give one to a crystal that really has none.", "r²SCAN puts the magnetic metals Cr, Fe and Co too low in energy beside many of their compounds, so this crystal's energy above the hull may be too high."], "caution": "The crystal's structure or ground state is in some doubt; see the notes after the results.", "structure": {"cell": {"a": 9.369, "c": 11.581}, "sites": [["Ba", "3a", 0, 0, 0], ["Cr", "18f", 0.0158, 0.1919, 0.3963], ["S", "6c", 0, 0, 0.2623], ["S", "18f", 0.0278, 0.3073, 0.584]], "relaxed_in": "r²SCAN", "starting_structure": "a calculated one from the Alexandria database"}, "values": {"gap_slope_with_pressure_meV_per_GPa": null, "gap_slope_with_log_volume_eV": null, "least_direct_gap_slope_with_log_volume_eV": null, "log_moment_slope_with_log_volume": 0.47, "hydrostatic_bulk_modulus_GPa": 53.4}, "ground_state": {"method": "r²SCAN", "program": "dft", "energy_above_hull_meV_per_atom": 16, "band_gap_eV": 0.05, "magnetic_order": "antiferromagnetic"}, "notes_on_the_results": {"notes": ["With 1% less and more volume (steps of 0.01 in ln V), and the shape and atoms relaxed, in the same magnetic order, the pressure changes by +0.55 and −0.52 GPa, which is a bulk modulus of 53.4 GPa. Each 1% of volume changes a by 0.41% and c by 0.18%.", "The r²SCAN gap falls under 0.05 eV, which counts as none, when squeezed, so no slope is given. From the squeezed cell to the stretched one, the conduction bands begin 0.048, 0.052 and 0.056 eV above the top of the valence bands.", "The integral of the spin density's size, which is 1.37 μB per atom, changes by −0.47% when squeezed and by +0.46% when stretched, so d ln m/d ln V is 0.47.", "The remaining notes are on the crystal's structure and ground state.", "In its magnetic order, a distortion strains the crystal by up to 0.8% and shifts atoms by up to 0.06 Å, which is averaged out in the structure that is given.", "Calculated moments can open a gap as narrow as this crystal's in one that is really a metal, as r²SCAN's do in TaSe₂, though a real gap may also be wider."]}, "run_times": {"this_property": ["r²SCAN relaxation in a fixed cell, 9 runs (30 atoms, 210 k-points, spin-polarised): from 2.3 min (1 step) to 5.7 min (5 steps) on 16 vCPUs (AMD EPYC), summing to 41 min.", "r²SCAN single point with band energies, 3 runs (30 atoms, 210 k-points, bands at 229 k-points, spin-polarised): 2.9 to 3.1 min each on 16 vCPUs (AMD EPYC), summing to 9.0 min.", "Together these used 13 vCPU-hours."]}}